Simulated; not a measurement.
{"material": "amorphous SiO₂/largely crystalline HfO₂ with an oxide layer of 75% Sc and 25% In", "family": "dipole layers between amorphous silica and largely crystalline hafnia", "design": {"dopant": "Sc", "codopant": "In", "share": 25}, "added_cations_1e14_per_cm2": {"In": 1.81, "Sc": 5.44}, "method": "Learned potentials made this structure. NEP89 quenched the two films, and PET-MAD relaxed them, and then, with every mass set to 25 u, melted the middle of the stack at 5000 K, held it at 3200 K for 4.5 ps, cooled it to 1400 K in 9 ps and then to 100 K, and relaxed it. r²SCAN at 500 eV (PAW, Γ point, dipole correction) then relaxed it for up to 12 steps, towards 0.12 eV/Å. Atoms tagged 0 stayed where the potentials put them, and those tagged 2 moved as one body. The undoped stacks' and crystalline oxides' values were calculated beforehand in the DFT code, with the same PAW files. A threshold shift is the vacuum step of a blank, which is the same stack with a layer of HfO₂, less this stack's.", "check_against_measurements": "This method missed its check: for six elements, differences between mean shifts were 0.32 V off, where 0.25 was allowed and predicting no change gives 0.44. That supports a large change's direction, and not its size. The other quantities are unchecked. No measured shift was compared for In. Measured with Sc alone, in other stacks: −0.05 V for a whole film of its oxide, with fixed charge taken out (Adachi et al., ECS Transactions 11(4), 157, 2007).", "limits": "There is no silicon channel, gate metal or fixed charge, and the layer was put at the interface by hand. The potentials have no explicit long-range electrostatics. PET-MAD's energies favour large dipoles more than r²SCAN's do, so it probably exaggerates differences between layers. The slab's free faces can set its gap. The melt's height is fixed by an assumed volume for each oxide, which the added thickness mostly repeats.", "note": "This is one small glass. Its step scatters from glass to glass by 0.6 to 1.2 V, depending on the layer, so only the mean of many is a prediction. A state's shares are as the DFT code divides it among the atoms, and another division would give other shares.", "zero_of_the_shifts": "The blank only adds HfO₂ to HfO₂, which should shift nothing, yet its vacuum step lies 0.26 ± 0.05 V from that of the stack with no layer, for an unknown cause. So the zero of these shifts is unsure by about that much, and those from the blank were mostly more negative than the measured ones. This layer's mean shift is negative from the blank and positive from the stack with no layer, so the calculation doesn't show which way it moves a threshold.", "threshold_shift_of_all_cells_V": {"mean": -0.006, "standard_error": 0.071, "cells": 124, "mean_from_the_stack_with_no_layer": 0.261}, "r2SCAN": {"vacuum_step_hafnia_less_silica_eV": -2.398, "slab_gap_eV": 3.502, "highest_filled_state_shares": {"Si": 0.03, "O": 0.95, "Hf": 0.0, "Sc": 0.01, "In": 0.01}, "lowest_empty_state_shares": {"Si": 0.02, "O": 0.51, "Hf": 0.07, "Sc": 0.09, "In": 0.3}, "threshold_shift_V": 0.855, "largest_force_left_eV_per_angstrom": 0.105, "dopants": {"In": {"effective_coordination_number": 3.89, "oxygen_bond_angstrom": 2.071, "share_of_its_oxygens_on_Si": 0.43, "share_of_its_oxygens_on_Hf": 0.29}, "Sc": {"effective_coordination_number": 5.15, "oxygen_bond_angstrom": 2.097, "share_of_its_oxygens_on_Si": 0.12, "share_of_its_oxygens_on_Hf": 0.84}}, "Si_O_Si_bridges": 42, "oxygens_on_one_Si": 12, "O_O_bonds": 0}, "structure_from_the_learned_potentials": {"cell_angstrom": [10.5, 10.5, 29.0], "elements": "Si O Si Si Si O O O O Si O O Si O O O O O Si O O Si O O Si Si O Si O Si O O O O Si O O Si O Si O O O Si Si O Si Si Si O Si O O O Si O O O O O O O O Si O O O O O Si O O Hf O Hf O O O O O O Hf O O O Hf Hf O Hf O O Hf Hf Hf O O Hf O Hf O O Hf Hf Hf O Hf O O O Hf O O Hf Hf Hf O O O O O O Hf O O Hf O O O O O O O O O O Hf O O Hf Hf O O O O O O O O O Sc In O O O Sc In Sc O Sc Sc O O O Sc", "tags": "00001001110001000001110011011001110110111000011011000011100110111100100022121212221221212222211121112112212222112212212112211122222111111211111111111111111111111111", "positions_angstrom": [[8.664, 9.329, 6.388], [10.185, 8.838, 6.327], [7.684, 6.596, 6.241], [7.259, 2.282, 8.667], [8.822, 8.507, 11.316], [2.057, 10.131, 6.309], [5.978, 1.662, 7.873], [2.474, 5.774, 11.576], [4.601, 7.189, 12.34], [2.805, 2.377, 9.215], [9.453, 3.037, 5.394], [3.985, 9.291, 7.784], [4.941, 5.082, 6.414], [10.274, 0.344, 9.874], [10.035, 4.465, 7.643], [1.264, 8.725, 8.373], [8.048, 9.364, 7.908], [1.68, 3.224, 8.44], [7.469, 8.053, 8.708], [3.694, 0.174, 12.332], [3.617, 7.418, 9.839], [2.275, 0.564, 11.62], [6.226, 5.941, 5.898], [8.746, 0.332, 5.778], [5.241, 4.366, 9.342], [3.894, 6.424, 11.126], [8.416, 2.32, 7.552], [9.011, 0.91, 10.86], [4.148, 3.2, 9.389], [5.539, 1.998, 6.328], [4.389, 0.881, 6.057], [10.395, 6.018, 12.476], [10.257, 8.292, 10.57], [7.845, 1.351, 9.834], [3.386, 0.126, 7.099], [2.398, 1.874, 10.685], [0.5, 4.948, 10.091], [2.026, 5.938, 6.262], [8.634, 10.058, 11.663], [5.186, 0.013, 11.54], [6.738, 3.718, 9.254], [6.88, 1.986, 5.405], [7.811, 8.13, 5.64], [4.512, 8.522, 9.086], [0.859, 4.606, 8.557], [9.099, 2.034, 12.031], [1.541, 2.605, 13.45], [1.22, 8.806, 6.751], [0.973, 5.136, 11.648], [4.985, 5.292, 10.638], [9.922, 4.499, 6.014], [8.8, 5.603, 5.619], [1.813, 5.718, 7.863], [5.887, 7.891, 8.567], [10.09, 6.756, 16.673], [0.979, 3.706, 12.407], [6.081, 9.814, 12.667], [4.932, 5.23, 8.018], [3.539, 5.602, 5.796], [1.909, 9.752, 10.756], [1.34, 1.081, 12.828], [0.9, 5.006, 5.498], [4.946, 9.701, 10.173], [0.653, 9.416, 9.784], [7.732, 7.993, 10.258], [8.284, 7.741, 12.631], [4.967, 3.49, 6.104], [1.839, 7.519, 6.009], [3.228, 6.989, 17.838], [8.409, 1.913, 5.981], [7.998, 6.759, 7.856], [3.024, 1.074, 8.342], [6.408, 5.12, 22.08], [7.52, 3.37, 21.789], [10.027, 10.413, 19.446], [10.241, 10.368, 21.592], [0.901, 5.176, 19.829], [7.85, 1.621, 23.603], [3.496, 10.212, 17.672], [5.042, 1.618, 23.555], [10.24, 3.363, 21.588], [3.744, 10.367, 23.178], [9.05, 4.34, 14.483], [2.272, 10.367, 21.786], [7.522, 10.372, 21.79], [5.547, 6.458, 15.906], [1.156, 1.617, 22.069], [6.113, 5.115, 19.862], [1.158, 8.617, 22.071], [2.6, 8.618, 23.601], [2.599, 1.62, 23.595], [8.996, 3.367, 23.176], [1.158, 5.116, 22.07], [10.171, 3.411, 19.453], [3.673, 8.634, 19.757], [6.717, 4.918, 16.394], [6.409, 8.622, 22.078], [3.673, 4.986, 19.329], [10.096, 6.8, 19.567], [8.868, 5.188, 19.724], [4.992, 10.37, 21.595], [4.62, 6.794, 19.442], [2.196, 8.703, 18.359], [8.995, 10.37, 23.178], [7.852, 5.118, 23.606], [4.775, 3.178, 19.437], [10.294, 1.618, 23.548], [5.042, 5.119, 23.554], [2.27, 6.867, 21.788], [6.406, 1.621, 22.079], [5.232, 8.392, 15.242], [3.605, 3.065, 17.613], [3.744, 6.866, 23.18], [3.742, 3.367, 23.179], [4.864, 10.392, 19.487], [10.239, 6.866, 21.588], [5.042, 8.617, 23.551], [0.974, 10.379, 18.046], [2.599, 5.117, 23.6], [3.61, 1.507, 19.668], [6.132, 1.508, 19.944], [8.998, 6.868, 23.179], [7.852, 8.624, 23.605], [0.915, 1.674, 19.945], [7.383, 4.978, 18.28], [0.899, 3.14, 17.759], [4.991, 6.868, 21.595], [10.294, 5.116, 23.545], [4.991, 3.368, 21.596], [2.271, 3.369, 21.783], [10.294, 8.613, 23.547], [6.219, 3.114, 17.977], [0.543, 7.54, 17.722], [0.293, 5.313, 16.533], [8.913, 8.522, 19.741], [7.491, 8.631, 18.361], [8.699, 6.777, 17.651], [7.52, 6.871, 21.795], [9.976, 3.398, 16.073], [8.958, 6.25, 13.838], [8.962, 1.661, 19.45], [6.068, 6.994, 17.885], [9.736, 7.384, 15.259], [8.814, 3.574, 17.843], [0.729, 2.564, 14.849], [6.211, 8.668, 19.917], [5.612, 1.574, 11.494], [6.236, 3.27, 14.151], [0.959, 8.561, 19.977], [4.872, 10.138, 16.172], [8.105, 2.54, 13.745], [6.916, 6.495, 14.392], [8.47, 1.992, 15.857], [4.08, 5.115, 16.002], [7.742, 1.567, 17.839], [4.774, 2.091, 13.295], [6.1, 7.981, 13.241], [4.914, 1.373, 15.402], [5.249, 3.352, 16.069], [2.613, 4.879, 17.566], [6.141, 10.217, 17.776], [3.064, 2.983, 13.784], [8.664, 10.184, 17.87], [2.164, 1.562, 18.257]]}, "structure_after_r2SCAN": {"cell_angstrom": [10.5, 10.5, 29.0], "elements": "Si O Si Si Si O O O O Si O O Si O O O O O Si O O Si O O Si Si O Si O Si O O O O Si O O Si O Si O O O Si Si O Si Si Si O Si O O O Si O O O O O O O O Si O O O O O Si O O Hf O Hf O O O O O O Hf O O O Hf Hf O Hf O O Hf Hf Hf O O Hf O Hf O O Hf Hf Hf O Hf O O O Hf O O Hf Hf Hf O O O O O O Hf O O Hf O O O O O O O O O O Hf O O Hf Hf O O O O O O O O O Sc In O O O Sc In Sc O Sc Sc O O O Sc", "tags": "00001001110001000001110011011001110110111000011011000011100110111100100022121212221221212222211121112112212222112212212112211122222111111211111111111111111111111111", "positions_angstrom": [[8.664, 9.329, 6.388], [10.185, 8.838, 6.327], [7.684, 6.596, 6.241], [7.259, 2.282, 8.667], [8.887, 8.51, 11.307], [2.057, 10.131, 6.309], [5.978, 1.662, 7.873], [2.57, 5.723, 11.532], [4.664, 7.162, 12.336], [2.816, 2.383, 9.206], [9.453, 3.037, 5.394], [3.985, 9.291, 7.784], [4.941, 5.082, 6.414], [10.333, 0.304, 9.781], [10.035, 4.465, 7.643], [1.264, 8.725, 8.373], [8.048, 9.364, 7.908], [1.68, 3.224, 8.44], [7.469, 8.053, 8.708], [3.82, 0.117, 12.287], [3.63, 7.412, 9.842], [2.409, 0.516, 11.592], [6.226, 5.941, 5.898], [8.746, 0.332, 5.778], [5.26, 4.364, 9.331], [3.967, 6.414, 11.108], [8.416, 2.32, 7.552], [9.104, 0.888, 10.76], [4.158, 3.209, 9.406], [5.539, 1.998, 6.328], [4.389, 0.881, 6.057], [10.526, 5.99, 12.406], [10.314, 8.277, 10.569], [7.901, 1.337, 9.792], [3.386, 0.126, 7.099], [2.436, 1.836, 10.664], [0.527, 4.896, 10.099], [2.026, 5.938, 6.262], [8.703, 10.072, 11.626], [5.299, -0.095, 11.551], [6.755, 3.714, 9.261], [6.88, 1.986, 5.405], [7.811, 8.13, 5.64], [4.512, 8.522, 9.086], [0.859, 4.606, 8.557], [9.351, 2.037, 11.871], [1.925, 2.588, 13.319], [1.22, 8.806, 6.751], [1.09, 5.079, 11.614], [5.074, 5.309, 10.619], [9.922, 4.499, 6.014], [8.8, 5.603, 5.619], [1.813, 5.718, 7.863], [5.887, 7.891, 8.567], [10.728, 6.61, 16.534], [1.131, 3.687, 12.435], [6.165, 9.679, 12.699], [4.932, 5.23, 8.018], [3.539, 5.602, 5.796], [1.961, 9.718, 10.752], [1.526, 1.058, 12.83], [0.9, 5.006, 5.498], [5.013, 9.656, 10.164], [0.707, 9.393, 9.777], [7.768, 7.999, 10.266], [8.463, 7.728, 12.655], [4.967, 3.49, 6.104], [1.839, 7.519, 6.009], [3.999, 6.742, 17.701], [8.409, 1.913, 5.981], [7.998, 6.759, 7.856], [3.024, 1.074, 8.342], [7.26, 4.882, 21.94], [8.371, 3.132, 21.649], [10.814, 10.179, 19.311], [11.092, 10.13, 21.452], [1.744, 4.969, 19.64], [8.702, 1.383, 23.463], [4.258, 10.016, 17.576], [5.893, 1.38, 23.415], [11.092, 3.125, 21.447], [4.595, 10.129, 23.038], [9.527, 4.265, 14.473], [3.123, 10.129, 21.646], [8.373, 10.134, 21.65], [5.984, 6.286, 15.92], [2.008, 1.379, 21.928], [6.924, 4.917, 19.758], [2.01, 8.379, 21.931], [3.451, 8.38, 23.461], [3.45, 1.382, 23.454], [9.847, 3.13, 23.036], [2.009, 4.878, 21.93], [10.945, 3.181, 19.324], [4.468, 8.411, 19.61], [7.311, 4.824, 16.352], [7.26, 8.384, 21.938], [4.478, 4.762, 19.256], [10.895, 6.573, 19.422], [9.685, 4.965, 19.608], [5.844, 10.132, 21.455], [5.396, 6.576, 19.344], [2.978, 8.471, 18.198], [9.847, 10.132, 23.038], [8.704, 4.881, 23.465], [5.539, 2.942, 19.334], [11.145, 1.38, 23.408], [5.894, 4.881, 23.414], [3.122, 6.629, 21.647], [7.257, 1.383, 21.939], [5.631, 8.194, 15.215], [4.326, 2.839, 17.59], [4.596, 6.629, 23.039], [4.593, 3.129, 23.038], [5.655, 10.157, 19.344], [11.09, 6.628, 21.448], [5.893, 8.379, 23.411], [1.747, 10.151, 17.92], [3.45, 4.879, 23.46], [4.413, 1.258, 19.58], [6.973, 1.26, 19.775], [9.849, 6.63, 23.039], [8.703, 8.386, 23.465], [1.728, 1.448, 19.818], [8.134, 4.772, 18.166], [1.642, 2.963, 17.661], [5.842, 6.63, 21.455], [11.145, 4.878, 23.404], [5.842, 3.13, 21.456], [3.122, 3.131, 21.643], [11.145, 8.375, 23.407], [6.954, 2.917, 17.87], [1.257, 7.396, 17.517], [0.883, 5.152, 16.437], [9.724, 8.302, 19.613], [8.27, 8.421, 18.243], [9.404, 6.584, 17.599], [8.372, 6.633, 21.655], [10.548, 3.29, 15.948], [9.188, 6.173, 13.806], [9.77, 1.432, 19.355], [6.768, 6.865, 17.806], [10.163, 7.22, 15.181], [9.514, 3.325, 17.776], [1.403, 2.519, 14.855], [7.035, 8.486, 19.808], [5.834, 1.424, 11.446], [6.732, 3.164, 14.093], [1.792, 8.294, 19.83], [5.556, 10.007, 16.031], [8.6, 2.449, 13.692], [7.152, 6.283, 14.273], [9.039, 1.846, 15.74], [4.645, 4.825, 15.948], [8.45, 1.347, 17.804], [5.193, 2.056, 13.256], [6.264, 7.818, 13.174], [5.371, 1.273, 15.302], [5.922, 3.186, 16.018], [3.27, 4.613, 17.579], [6.896, 10.013, 17.602], [3.462, 3.009, 13.352], [9.422, 9.99, 17.774], [2.935, 1.342, 18.139]]}, "run_times": ["melt and quench of 2 cells with the learned potential PET-MAD, 64 runs (164 atoms): 2,433 to 5,319 s each on 4 vCPUs (AMD EPYC, Intel Xeon).", "r²SCAN relaxation, 126 runs (164 atoms): 102 to 1,076 s each on 16 vCPUs (AMD EPYC, Intel Xeon).", "HSE06 single point, 4 runs (164 atoms): 652 to 1,494 s each on 16 vCPUs (AMD EPYC, Intel Xeon)."]}